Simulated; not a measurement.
{"formula": "V5Ga3", "space_group": "I4/mcm", "property": "magnetocrystalline anisotropy and orbital moments", "method": {"name": "r²SCAN with spin–orbit coupling, in the projected form, by second variation, summed by tetrahedra, without the spins' canting", "program": "dft", "known_error": "On 20 ferromagnetic metals in our tests, given their measured structures and orders, it had the measured easy direction for 16 and the anisotropy constant within a factor of two for 10, but another order can reverse its sign. r²SCAN has no unique form for spins that can tilt. On 60 random magnets with small cells, in the DFT code but with smearing, older PAW data and coarser k-meshes, the spin–orbit part in its multicollinear form, which we trust less, differed from the projected form's by a median of 21%, and had the other sign for 6."}, "notes": ["The anisotropy is for 0 K, and includes the dipolar energy. We haven't tested the orbital moments against measurements.", "The remaining notes are on the crystal's structure and ground state.", "r²SCAN can give a metal moments that are too large, or that the real one lacks, and can choose the wrong order."], "values": {"anisotropy_constant_MJ_per_m3": 0.17, "anisotropy_energy_meV_per_magnetic_atom": 0.03, "easy_axis": "c", "direction_is_clear_of_the_k_point_error": true, "orbital_moments_μB": {"spins along c": {"V1": -0.008, "V2": -0.026}, "spins along [1 −1 0]": {"V1": -0.01, "V2": -0.023}}}, "structure": {"cell": {"a": 9.737, "c": 4.762}, "sites": [["V", "4b", 0, 0.5, 0.25], ["V", "16k", 0.0747, 0.2272, 0], ["Ga", "4a", 0, 0, 0.25], ["Ga", "8h", 0.1669, 0.6669, 0]], "relaxed_in": "r²SCAN", "starting_structure": "a calculated one from the Alexandria database"}, "ground_state": {"method": "r²SCAN", "program": "dft", "energy_above_hull_meV_per_atom": 9, "magnetic_order": "antiferromagnetic"}, "notes_on_the_results": {"notes": ["In the calculated order, spins are opposed in all of the V2–V2 pairs at 2.73 Å and in all at 2.79 Å. An element's sites are numbered as they come in the structure. The real crystal's pattern can be another.", "Spin–orbit coupling is added to the collinear state by second variation. In r²SCAN the spin moments within atomic spheres are V1 ±0.44, V2 ±1.32 μB. The magnetic atoms are taken to be those of V2.", "The easiest direction is c. Spins along [1 −1 0] cost 0.0295 meV per magnetic atom more, and along [110], the hardest, 0.0295. The barrier between the first two is K = 0.168 MJ/m³, to within about 0.005 from the k-points and how they are summed.", "In meV per magnetic atom, the energy along [1 −1 0] less that along c is made of +0.043 from spin–orbit coupling in second variation with smearing, −0.002 from removing the smearing and −0.011 from the dipolar fields between the atoms (without a sample's shape). Half the change in each element's spin–orbit energy is V +0.032, Ga +0.010. That splits what two elements cause together equally between them, and would add up to the first part if second order were exact.", "Orbital moments are means over a site's atoms, projected on orthogonalised (Löwdin) atomic orbitals, in second variation, and positive where parallel to the atom's spin.", "The dipolar part is summed over the spin density of the run without spin–orbit coupling. It leaves out each atom's field on itself, taking an atom to be all the points that lie nearest to it.", "In its projected form, r²SCAN sees the spin density only along the direction that is being tested, so a tilt of the spins away from that direction has no exchange field. Symmetry lets the spins cant when they lie along some of these directions. The projected form leaves out the energy of that canting, which can exceed the whole anisotropy, and reverse its sign.", "The finest k-mesh has 1,536 points. The directions' energies are summed on it by tetrahedra, which have no smearing but converge more slowly with the k-mesh. The density, the spin and orbital moments and the elements' shares have a Gaussian smearing of 0.1 eV. The PAW data and the cutoff, of 429 eV, are the defaults of the DFT code.", "The remaining notes are on the crystal's structure and ground state.", "The crystal's relaxation began in space group C2/m with 16 atoms in the primitive cell, and ended within 0.03 Å of the higher symmetry of space group I4/mcm."]}, "run_times": {"this_property": ["r²SCAN single point (16 atoms, 192 k-points, spin-polarised): 1.8 min on 8 vCPUs (Intel Xeon).", "NumPy and SciPy, dipolar sum over the spin density: 7 s on 8 vCPUs (Intel Xeon).", "r²SCAN single point with force-theorem magnetic anisotropy, continued from the converged state (16 atoms, 192 k-points, 1,536-point k-mesh for the non-self-consistent bands, spin-polarised): 21 min on 8 vCPUs (Intel Xeon).", "Together these used 3.1 vCPU-hours."]}}